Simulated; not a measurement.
{"formula": "K2Pa2Te5", "space_group": "Cmce", "property": "Bader charges", "method": {"name": "r²SCAN+rVV10, with Bader's analysis of the density", "program": "our DFT code", "known_error": "In our tests on over 100 crystals, our DFT code's and VASP's mean charges of an element differed by 0.01 e in the median, and by about 0.3 e at most, in perchlorates, where our DFT code's match a calculation with all the electrons."}, "notes": ["Sites are numbered by element in the order of the structure's list, and are given only where an element's atoms differ by 0.05 e or more.", "A Bader charge is not an oxidation state: in a salt it's usually smaller, and in an alloy it also counts how the atoms share the space.", "Our own script averages the atoms' charges, and gives any maximum of the density on a bond between two like atoms of a non-metal or metalloid to those atoms.", "The values leave out spin–orbit coupling.", "The remaining notes are on the crystal's structure and ground state.", "Few compounds of Pa have been made, so a missing competing phase is likelier than usual.", "A partly filled 5f shell has several states in r²SCAN, and a calculation can end in one that is up to 0.1 eV per atom above the lowest, with another gap and another ranking of the magnetic orders.", "With spin–orbit coupling a gap in r²SCAN+rVV10 is usually too narrow, so it needn't be nearer the real one than the gap without.", "r²SCAN+rVV10 can choose the wrong magnetic order, or give one to a crystal that really has none."], "caution": "The crystal's structure or ground state is in some doubt; see the notes after the results.", "structure": {"cell": {"a": 16.935, "b": 8.509, "c": 8.473}, "sites": [["K", "8d", 0.204, 0, 0], ["Pa", "8f", 0, 0.1457, 0.3423], ["Te", "4a", 0, 0, 0], ["Te", "16g", 0.1184, 0.1499, 0.6471]], "relaxed_in": "r²SCAN+rVV10", "starting_structure": "a calculated one from the Alexandria database"}, "values": {"mean_charges_e": {"K": 0.8, "Pa": 1.81, "Te": -1.04}, "charges_of_unlike_sites_e": {"Te1": -0.99, "Te2": -1.05}, "mean_basin_volumes_Å3": {"K": 22.3, "Pa": 22.6, "Te": 43.0}}, "ground_state": {"method": "r²SCAN+rVV10", "program": "our DFT code", "energy_above_hull_meV_per_atom": 2, "magnetic_order": "ferromagnetic", "kind_of_order_is_decided_in_this_method": false}, "notes_on_the_results": {"notes": ["The remaining notes are on the crystal's structure and ground state.", "The ground state's moments on protactinium are the spins alone, without the orbital moments that spin–orbit coupling brings. The real moments on protactinium, and their order, may be quite different, or they may vanish.", "The magnetic order is undecided, since the lowest states are too close to rank with confidence.", "In r²SCAN+rVV10, a gap as narrow as this crystal's is often half the real one, or less."]}, "run_times": {"this_property": ["Our DFT code, r²SCAN+rVV10 single point with Bader charges (18 atoms, 72 k-points, spin-polarised): 2.8 min on 16 vCPUs (Intel Xeon)."]}}